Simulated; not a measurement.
{"property": "migration barrier of a dopant or an impurity", "host": "ZnSe", "host_structure": "zinc-blende", "guest": "N", "defect": "interstitial N", "charge": 1, "unpaired_electrons": 2, "choice_of_charge": "A rough first look in r²SCAN tried the charges +3, +1, 0 and −1. This one was taken as the lowest of those over part of the gap. It needn't be the stable one at a given Fermi level.", "definition": "The highest point of the lowest path that was found on which the guest can travel without end in at least one direction, counted from the defect's lowest form (a form is a relaxed local minimum), at a fixed charge and spin. As for diffusion in equilibrium, the path needn't pass through that form, though a guest that starts there has to get out of it first. The guest may take a host atom's site while that atom stays beside it (within 3.3 Å for the lowest form, unless the path has a lower one, and about 4.7 Å on the way, or 0.3 Å more in the larger cell). It leaves out the energy to form the defect, and any trapping at others.", "method": "Plane-wave PAW DFT in our DFT code, on the host's r²SCAN lattice, with the supercell fixed and all atoms free. Forms were relaxed from many starts and joined by climbing-image elastic bands, in r²SCAN at 420 eV, in 64 sites with 2×2×2 k-points. The search then went on from its low forms and hops in 128 sites with one mean-value k-point. In all it took 164 relaxations and 121 bands in r²SCAN. r²SCAN's barrier is from single points on the deciding structures, at 520 eV with 2×2×2 k-points. HSE06's adds to each of those the change from r²SCAN to HSE06 in the 64-site cell, where both relaxed the forms and the bands. HSE06 had no search of its own. The number of unpaired electrons was held, and a path on which it changes could be lower. A charged cell has a uniform background, and no correction, which would nearly cancel in a barrier. There is no zero-point, thermal, spin–orbit or added dispersion term.", "known_errors": "Against measured barriers of interstitials, r²SCAN missed 13 in covalent semiconductors, mostly silicon, by 0.11 eV on average (at worst 0.75 too low); 5 of H, Li and He in TiO₂, SnO₂ and In₂O₃ by 0.42 eV on average (at worst 1.15 too low); and 10 loosely measured ones, most in nitrides, by 0.43 eV on average (at worst 1.15 too low). HSE06 did about as well. None was of a halogen or in HfO₂, ZrO₂ or Al₂O₃, and a measured barrier can include trapping or be along a harder direction. The search can miss a lower form or path. A second one, with other random starts and twice the effort, moved 3 of 97 barriers by over 0.1 eV. VASP, on the same structures, came within 0.02 eV of 18 r²SCAN barriers of closed-shell defects in hosts with a gap, on average, and 0.11 at worst.", "doubts": ["Some of these results are doubtful; see the notes after them."], "migration_barrier_eV": {"r2SCAN": 1.31, "HSE06": 1.35}, "r2SCAN_barrier_is_for_travel": "in all three dimensions", "directions": {"about": "These are r²SCAN's as relaxed, and those by extent count from form A. Directions and planes are in the conventional cell, and stand for their equivalents, which together may span more dimensions than one path does. All but the lowest had a lighter search, and so are upper bounds.", "r2SCAN_barriers_by_extent_of_travel_eV": {"in all three dimensions": 1.31}}, "path": {"about": "Structures and energies here are r²SCAN's as relaxed, before the final single points, and energies count from form A. A letter stands for all of a form's copies by symmetry, and a hop may be taken either way. Up to five of the lowest forms are listed, with those on the path. Other atoms than those named may lie well off their sites. A hop's end can differ from its form's energy, since with few k-points the copies do, and since nearly alike structures count as one form.", "forms": {"A": {"r2SCAN_energy_eV": 0.0, "is": "N 1.0 Å from a site of Se. Nearest to the guest are 1 Se at 1.74 Å and 2 Zn at 2.04 to 2.05 Å."}, "B": {"r2SCAN_energy_eV": 0.19, "is": "N between the sites. Nearest to the guest are 1 Se at 1.72 Å and 1 Zn at 1.93 Å."}, "C": {"r2SCAN_energy_eV": 1.88, "is": "N between the sites. Nearest to the guest are 4 Zn at 2.35 to 2.39 Å and 6 Se at 2.91 to 2.93 Å."}}, "hops": [{"hop": 1, "between": ["A", "B"], "largest_moves": "N by 0.8 Å", "r2SCAN_energies_along_it_eV": [0.0, 0.05, 0.16, 0.18, 0.19]}, {"hop": 2, "between": ["B", "B"], "largest_moves": "N by 2.6 Å", "r2SCAN_energies_along_it_eV": [0.19, 0.33, 0.81, 1.31, 0.88, 0.41, 0.24, 0.25], "is_the_highest": true}], "a_sequence_of_hops_that_repeats": [1, 2, 1], "at_the_highest_saddle": "Nearest to the guest are 1 Zn at 1.90 Å and 2 Se at 2.07 to 2.08 Å."}, "other_spins_with_energies_over_this_lowest_form": [{"unpaired_electrons": 0, "is_a_closed_shell": true, "lowest_form_eV": {"r2SCAN": 0.51, "HSE06": 0.46}, "top_of_its_path_eV": {"r2SCAN": 0.99, "HSE06": 1.06}}], "r2SCAN_as_relaxed_by_sites_in_the_supercell_eV": {"64": 1.32, "128": 1.31, "64, for the larger cell's form and saddle": 1.32}, "structures": {"about": "The cells are the host's r²SCAN ones. The atoms are those within 4.5 Å of the guest, in Å from it, as r²SCAN relaxed them. The saddle needn't lie beside the lowest form.", "space_group": "F-43m (216)", "conventional_cell_ang": [[5.666, 0.0, 0.0], [0.0, 5.666, 0.0], [0.0, 0.0, 5.666]], "supercell_ang": [[0.0, 11.332, 11.332], [11.332, 0.0, 11.332], [11.332, 11.332, 0.0]], "lowest_form": ["N 0.00 0.00 0.00", "Se 0.04 0.07 1.74", "Zn -1.37 -1.36 -0.67", "Zn 1.36 1.38 -0.67", "Se 0.04 -2.85 -1.91", "Se 2.87 -0.03 -1.91", "Se -2.88 0.07 -1.91", "Se -0.06 2.89 -1.91", "Zn 1.69 -1.68 2.70", "Zn -1.71 1.72 2.71", "Zn 1.44 -1.43 -3.34", "Zn -1.45 1.46 -3.34", "Se -2.74 -2.72 0.93", "Se 2.73 2.75 0.93", "Se 2.85 -2.84 0.97", "Se -2.86 2.87 0.97"], "highest_saddle": ["N 0.00 0.00 0.00", "Zn -0.01 1.90 0.00", "Se -1.42 -0.53 1.40", "Se 1.41 -0.55 -1.42", "Zn 0.05 -1.86 2.89", "Zn 2.88 -1.87 0.06", "Zn -2.90 -1.87 -0.07", "Zn -0.07 -1.87 -2.90", "Se 1.53 2.73 1.53", "Se -1.54 2.73 -1.54", "Se 1.42 -3.24 1.43", "Se -1.44 -3.24 -1.44", "Zn 2.79 1.11 -2.81", "Zn -2.82 1.12 2.81", "Zn 2.83 1.06 2.84", "Zn -2.85 1.06 -2.84", "Se 4.23 -0.34 1.41", "Se 1.40 -0.34 4.23", "Se -1.42 -0.34 -4.24", "Se -4.24 -0.34 -1.41"]}, "notes_on_the_results": {"doubts": ["If the spin changes on the way, to 0 unpaired electrons, the barrier in r²SCAN could be as low as 0.99 eV. The crossing between the spins wasn't calculated.", "If the spin changes on the way, to 0 unpaired electrons, the barrier in HSE06 could be as low as 1.06 eV. The crossing between the spins wasn't calculated.", "In r²SCAN, in the smaller cell, this record's own spin lies at only 0.99 eV at the highest saddle of the path with 0 unpaired electrons. So the search may have missed a lower path that needs no change of spin, though that path wasn't followed in this spin, and could be higher elsewhere."]}, "warnings_in_any_run_including_those_set_aside": {"cutoff_below_recommended": "The cutoff of 420 eV is below the recommended 500 eV.", "barrier_in_doubt": "The path is highest at an end point, so it has no barrier, to the accuracy of force_tolerance.", "neb_end_point": "The last end point has a residual force of 0.0788 eV/Å, so the barrier from this end point is underestimated.", "lost_moment": "An atom or the cell lost its initial magnetic moment."}, "run_times": ["a first look at one charge, with several r²SCAN relaxations side by side, in our DFT code (65 atoms): 1,395 s on 16 vCPUs (AMD EPYC).", "a stretch of the search, which is many r²SCAN relaxations and elastic bands, in our DFT code, 5 runs (65 to 129 atoms): 975 to 6,470 s each on 32 vCPUs (AMD EPYC).", "r²SCAN single point, in our DFT code, 6 runs (65 atoms): 38 to 171 s each on 16 vCPUs (AMD EPYC, Intel Xeon).", "a stretch of the search, which is many r²SCAN relaxations and elastic bands, in our DFT code, 12 runs (65 to 129 atoms): 2,132 to 7,873 s each on 16 vCPUs (Intel Xeon).", "r²SCAN single point, at the higher cutoff and on the finer mesh, in our DFT code, 8 runs (129 atoms): 227 to 498 s each on 16 vCPUs (AMD EPYC, Intel Xeon).", "relaxations in r²SCAN and then in HSE06, in our DFT code, 5 runs (65 atoms): 617 to 788 s each on 16 vCPUs (AMD EPYC, Intel Xeon).", "elastic bands in r²SCAN and then in HSE06, with their ends' relaxations, in our DFT code, 2 runs (65 atoms): 2,575 to 3,063 s each on 32 vCPUs (AMD EPYC, Intel Xeon).", "HSE06 single point, in our DFT code, 2 runs (65 atoms): 216 to 779 s each on 16 vCPUs (AMD EPYC).", "elastic bands in r²SCAN and then in HSE06, with their ends' relaxations, in our DFT code, 2 runs (65 atoms): 1,488 to 4,376 s each on 16 vCPUs (Intel Xeon).", "r²SCAN single points that test a closed shell against spin-polarised states, in our DFT code (129 atoms): 331 s on 16 vCPUs (AMD EPYC).", "r²SCAN and HSE06 single points that test a closed shell against spin-polarised states, in our DFT code, 2 runs (65 atoms): 3,088 to 3,883 s each on 16 vCPUs (Intel Xeon)."]}